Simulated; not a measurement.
{"property": "hyperfine couplings of a paramagnetic defect, as ESR and ENDOR would see them", "host": "zinc-blende GaAs", "formula": "GaAs", "defect": "Se on a site of As next to an interstitial H", "symbol": "Se_As–H_i", "charge": 1, "spin_S": "1/2", "method": "Every coupling is calculated by DFT, and not measured, in the plane-wave PAW program VASP 6.6.1 (a patched build), with the tensors as in Szász, Hornos, Marsman and Gali (Phys. Rev. B 88, 075202). Each is under its method's name: the screened hybrid HSE06; DD-PBE0, an unscreened hybrid with a share of 1/ε∞ = 0.086 of exact exchange (with ε∞ from r²SCAN in our DFT code); the meta-GGA r²SCAN; or the GGA PBEsol. With less exact exchange a trapped carrier tends to spread further. The cell has 216 sites, on r²SCAN's lattice from our DFT code, with one mean-value k-point, a cutoff of 400 eV and the PAW files As_GW, Ga_GW, H and Se_GW. The starting structure and the spin came from an earlier search over sites, shapes and spins, in r²SCAN and HSE06 in our DFT code. HSE06 relaxed it at that spin, aiming at forces under 0.05 eV/Å. Each method was then made self-consistent at that one structure and spin, from HSE06's orbitals. To show the one k-point's error, which is probably smaller in the hybrids, PBEsol was also run on a 2×2×2 Monkhorst–Pack mesh. It leaves out the frozen core's polarisation at As, Ga and Se. No quadrupole coupling is given for Ga, as the field gradient there depends too much on the PAW file or on spin–orbit coupling. The calculation is scalar-relativistic, with no spin–orbit coupling, and so has no g shift and no orbital term. It has no vibrations either. Nuclear spins, moments and abundances are from EasySpin's table, after Stone (IAEA INDC(NDS)-0658 and 0650).", "lab_check": "For nuclei other than transition-metal guests' own, the method passed its check against 73 measured couplings of 45 centres: HSE06's median error in a coupling's size was 7%, with 65 within 30%. DD-PBE0's was 7%, r²SCAN's 10% and PBEsol's 19%. HSE06's median error in 16 measured quadrupole couplings' sizes was 8%, and 58 of 71 centres had the point group of their source's model. Signs weren't checked, and many of the measured values were read from abstracts or from others' tables. Another 8 measured centres have no finished calculation.", "known_error": "In tests in HSE06 on a few centres, the largest coupling of the atom with the most spin changed by up to 7% in a cell twice as large (5 centres, in SiC, AlN, Si₃N₄ and HfO₂), by up to 3% with a higher cutoff and finer grids (9 centres), and by under 1% when relaxed further (10). In the first two of those tests, weaker couplings changed by up to 11% and 6%. All of those were at the Γ point. For five more centres in smaller cells of InGaZnO₄, In₂O₃ and ZnO, three of them at a mean-value point, the higher cutoff and finer grids changed none by over 4%. In narrower gaps the spin reaches further, and the errors are larger: for Se⁺ in Si, in PBEsol, 512 sites on a mesh changed the nearest Si's coupling by about 20%, and a weaker one by over a factor of two. Each PAW file was tested on a few small radicals or free ions, against all-electron X2C in PySCF in the same functional, with the coupling's operator by our own code. Each isotope below has VASP's error in a for the worst test with s-like spin, and for the worst with pure p or d spin, whose a comes from polarisation alone, where there was such a test. Those errors are percentages of the all-electron HSE06 value, and a positive one lies on the side away from zero. With p or d spin, much of r²SCAN's and PBEsol's difference from HSE06 in a is this error in the core's treatment, so b and the atoms' spins compare the functionals more fairly. The field gradients weren't tested in that way. Quadrupole couplings of B, Zn, Ga, Ge and In may be somewhat off. Searching 61 defects again, with three times the random moves, found a lower state at 7 of their 183 stable charges (4%).", "definitions": "Couplings are for H = S·A·I, with the state's whole spin S, and include the sign of the isotope's magnetic moment. The isotropic part a is the contact term. The axial part b is half of the dipolar principal value of largest size, so an axial tensor has a + 2b along its axis and a − b across it. At g = 2, 28.0 MHz splits a line by 1 mT. Vzz is the electric field gradient's principal value of largest size, and η is |Vxx − Vyy|/|Vzz|. In the methods other than HSE06, b and Vzz are from the principal values whose axes lie nearest to HSE06's. An atom's spin is the net spin, in electrons, of all the space that is nearer to it than to any other atom, so a vacancy's is shared among its neighbours. The parts by angular momentum are those within its PAW sphere, which misses much of a diffuse orbital and can take in some of a neighbour's. Places are in Å from the defect's middle. They and the axes are in the Cartesian frame of the primitive cell below. A small v is a vacancy.", "notes": ["In the search this charge was never the lowest, at any Fermi level in the gap, so it would be seen only out of equilibrium, as after light or irradiation."], "structure_in_HSE06": {"in_words": "One Se lies 0.61 Å from a 4-fold site of As, with 1 H at 1.76 Å and 3 Ga at 2.52 to 2.53 Å. One H lies between the sites, with 1 Ga at 1.69 Å and 1 Se at 1.76 Å. Those two atoms are 1.76 Å apart.", "atoms_as_element_x_y_z_spin": ["Se 0.51 0.51 0.50 0.37", "H -0.51 -0.51 -0.50 0.22", "Ga -1.48 -1.48 -1.49 0.13", "Ga 1.73 -1.33 1.72 0.00", "Ga -1.34 1.73 1.72 0.00", "Ga 1.73 1.73 -1.34 0.00", "As -2.75 -2.74 0.15 0.03", "As 0.15 -2.74 -2.75 0.03", "As -2.75 0.15 -2.75 0.03"]}, "spin_on_all_atoms_by_element": {"HSE06": {"As": 0.19, "Ga": 0.21, "H": 0.22, "Se": 0.37}, "DD-PBE0": {"As": 0.21, "Ga": 0.23, "H": 0.21, "Se": 0.35}, "r²SCAN": {"As": 0.21, "Ga": 0.22, "H": 0.22, "Se": 0.36}, "PBEsol": {"As": 0.24, "Ga": 0.25, "H": 0.2, "Se": 0.31}, "PBEsol on the mesh": {"As": 0.24, "Ga": 0.24, "H": 0.2, "Se": 0.31}}, "isotopes": {"⁷⁷Se": {"I": "1/2", "γ/2π_MHz/T": 8.157, "natural_abundance_percent": 7.63, "tests_on_radicals": {"with s-like spin": {"all_electron_a_in_HSE06_MHz": 1098, "VASP's_error_percent": {"HSE06": 2, "r²SCAN": -3, "PBEsol": 5}}, "with pure p spin": {"all_electron_a_in_HSE06_MHz": -26.3, "VASP's_error_percent": {"HSE06": 36, "r²SCAN": 220, "PBEsol": -86}}, "VASP's_error_in_b_in_HSE06_percent": 2}}, "¹H": {"I": "1/2", "γ/2π_MHz/T": 42.577, "natural_abundance_percent": 99.9885, "tests_on_radicals": {"with s-like spin": {"all_electron_a_in_HSE06_MHz": 1440, "VASP's_error_percent": {"HSE06": 0, "r²SCAN": 1, "PBEsol": 0}}}}, "⁶⁹Ga": {"I": "3/2", "γ/2π_MHz/T": 10.248, "Q_barn": 0.171, "natural_abundance_percent": 60.108, "tests_on_radicals": {"with s-like spin": {"all_electron_a_in_HSE06_MHz": 1783, "VASP's_error_percent": {"HSE06": 1, "r²SCAN": -4, "PBEsol": 1}}, "with pure p spin": {"all_electron_a_in_HSE06_MHz": -310, "VASP's_error_percent": {"HSE06": 6, "r²SCAN": 39, "PBEsol": 2}}, "VASP's_error_in_b_in_HSE06_percent": 3}}, "⁷⁵As": {"I": "3/2", "γ/2π_MHz/T": 7.315, "Q_barn": 0.314, "natural_abundance_percent": 100.0, "tests_on_radicals": {"with s-like spin": {"all_electron_a_in_HSE06_MHz": 1127, "VASP's_error_percent": {"HSE06": 2, "r²SCAN": -3, "PBEsol": 3}}, "with pure p spin": {"all_electron_a_in_HSE06_MHz": -25.0, "VASP's_error_percent": {"HSE06": 43, "r²SCAN": 218, "PBEsol": -30}}, "VASP's_error_in_b_in_HSE06_percent": 1}}}, "about_the_shells": "No symmetry was imposed on the runs. The approximate point group has those of the crystal's operations that keep the nearby atoms within 0.07 Å (0.2 Å in a flexible network, if its bonds match), and the main spins and their couplings within 15%, in HSE06 or on a mesh if one was run. Spins and tensors are averaged over it, since the supercell and its k-point often have less symmetry than the defect. Where they split like nuclei by more than that, the group found is too low. A shell is the nuclei of one element that lie about as far from the defect's middle and whose principal values match within about 5% of the largest, by symmetry or by chance. Its values are their mean, and its place, neighbours and axis are those of one of them. Only the defect's own atoms, those with the most spin and the most strongly coupled are given, and none that lies nearly as close to the defect's image in the next cell. The values are for one frozen structure, whose spin can be gathered on fewer atoms than ESR finds. A real centre that hops or tunnels between like distortions shows their average, and one on another of the host's sites may differ.", "approximate_point_group": "C3v", "shells": [{"nucleus": "⁷⁷Se", "count": 1, "role": "the defect's own and the one with the most spin in HSE06", "place_Å": "0.51 0.51 0.50", "neighbours": "1 H at 1.76 Å and 3 Ga at 2.52 to 2.53 Å", "spin_on_each_atom": {"HSE06": 0.373, "DD-PBE0": 0.346, "r²SCAN": 0.359, "PBEsol": 0.313, "PBEsol on the mesh": 0.315}, "spin_in_its_sphere_in_HSE06": {"s": 0.015, "p": 0.247, "d": 0.003}, "isotropic_a_MHz": {"HSE06": 320, "DD-PBE0": 256, "r²SCAN": 338, "PBEsol": 252, "PBEsol on the mesh": 228}, "axial_b_MHz": {"HSE06": 203, "DD-PBE0": 188, "r²SCAN": 195, "PBEsol": 170, "PBEsol on the mesh": 172}, "principal_values_in_HSE06_MHz": [726, 117, 117], "axis_of_b_in_HSE06": "0.58 0.58 0.58"}, {"nucleus": "¹H", "count": 1, "role": "the defect's own", "place_Å": "-0.51 -0.51 -0.50", "from_the_nearest_atom_with_the_most_spin_Å": 1.76, "neighbours": "1 Ga at 1.69 Å and 1 Se at 1.76 Å", "spin_on_each_atom": {"HSE06": 0.222, "DD-PBE0": 0.212, "r²SCAN": 0.217, "PBEsol": 0.202, "PBEsol on the mesh": 0.202}, "spin_in_its_sphere_in_HSE06": {"s": 0.054, "p": 0.009}, "isotropic_a_MHz": {"HSE06": 207, "DD-PBE0": 204, "r²SCAN": 224, "PBEsol": 194, "PBEsol on the mesh": 194}, "axial_b_MHz": {"HSE06": 15.3, "DD-PBE0": 13.9, "r²SCAN": 14.9, "PBEsol": 12.7, "PBEsol on the mesh": 12.7}, "principal_values_in_HSE06_MHz": [237, 191, 191], "axis_of_b_in_HSE06": "0.58 0.58 0.58"}, {"nucleus": "⁶⁹Ga", "count": 1, "place_Å": "-1.48 -1.48 -1.49", "from_the_nearest_atom_with_the_most_spin_Å": 3.45, "neighbours": "1 H at 1.69 Å and 3 As at 2.42 Å", "spin_on_each_atom": {"HSE06": 0.127, "DD-PBE0": 0.123, "r²SCAN": 0.123, "PBEsol": 0.122, "PBEsol on the mesh": 0.121}, "spin_in_its_sphere_in_HSE06": {"s": 0.027, "p": 0.19, "d": 0.017}, "isotropic_a_MHz": {"HSE06": 352, "DD-PBE0": 336, "r²SCAN": 347, "PBEsol": 346, "PBEsol on the mesh": 347}, "axial_b_MHz": {"HSE06": 80.4, "DD-PBE0": 75.6, "r²SCAN": 79.8, "PBEsol": 71.2, "PBEsol on the mesh": 71.1}, "principal_values_in_HSE06_MHz": [513, 271, 271], "axis_of_b_in_HSE06": "0.58 0.58 0.58"}, {"nucleus": "⁷⁵As", "count": 3, "place_Å": "-2.75 0.15 -2.75", "from_the_nearest_atom_with_the_most_spin_Å": 4.61, "neighbours": "4 Ga at 2.42 to 2.45 Å", "spin_on_each_atom": {"HSE06": 0.035, "DD-PBE0": 0.036, "r²SCAN": 0.036, "PBEsol": 0.037, "PBEsol on the mesh": 0.037}, "spin_in_its_sphere_in_HSE06": {"s": 0.001, "p": 0.016, "d": 0.001}, "isotropic_a_MHz": {"HSE06": 18.4, "DD-PBE0": 14.8, "r²SCAN": 24.5, "PBEsol": 14.6, "PBEsol on the mesh": 13.6}, "axial_b_MHz": {"HSE06": 12.3, "DD-PBE0": 12.5, "r²SCAN": 12.9, "PBEsol": 12.6, "PBEsol on the mesh": 12.6}, "principal_values_in_HSE06_MHz": [42.9, 7.4, 4.79], "axis_of_b_in_HSE06": "0.68 -0.29 0.68", "quadrupole_coupling_eQVzz/h_MHz": {"HSE06": -11.2, "DD-PBE0": -10.0, "r²SCAN": -10.0, "PBEsol": -8.31, "PBEsol on the mesh": -6.5}, "η_in_HSE06": 0.82}, {"nucleus": "⁶⁹Ga", "count": 3, "place_Å": "-4.15 -4.15 -1.29", "from_the_nearest_atom_with_the_most_spin_Å": 6.82, "neighbours": "4 As at 2.44 to 2.45 Å", "spin_on_each_atom": {"HSE06": 0.012, "DD-PBE0": 0.013, "r²SCAN": 0.013, "PBEsol": 0.014, "PBEsol on the mesh": 0.014}, "spin_in_its_sphere_in_HSE06": {"s": 0.003, "p": 0.006, "d": 0.002}, "isotropic_a_MHz": {"HSE06": 33.6, "DD-PBE0": 35.6, "r²SCAN": 36.9, "PBEsol": 38.6, "PBEsol on the mesh": 35.3}, "axial_b_MHz": {"HSE06": 3.05, "DD-PBE0": 3.11, "r²SCAN": 3.42, "PBEsol": 3.12, "PBEsol on the mesh": 3.08}, "principal_values_in_HSE06_MHz": [39.7, 31.0, 30.1], "axis_of_b_in_HSE06": "0.50 0.50 0.71"}, {"nucleus": "⁶⁹Ga", "count": 3, "place_Å": "4.45 4.46 -1.27", "from_the_nearest_atom_with_the_most_spin_Å": 5.86, "neighbours": "4 As at 2.44 to 2.45 Å", "spin_on_each_atom": {"HSE06": 0.007, "DD-PBE0": 0.008, "r²SCAN": 0.008, "PBEsol": 0.008, "PBEsol on the mesh": 0.008}, "spin_in_its_sphere_in_HSE06": {"s": 0.002, "p": 0.005}, "isotropic_a_MHz": {"HSE06": 26.4, "DD-PBE0": 30.7, "r²SCAN": 30.1, "PBEsol": 36.8, "PBEsol on the mesh": 32.3}, "axial_b_MHz": {"HSE06": 2.06, "DD-PBE0": 2.12, "r²SCAN": 2.3, "PBEsol": 2.1, "PBEsol on the mesh": 2.1}, "principal_values_in_HSE06_MHz": [30.5, 24.4, 24.3], "axis_of_b_in_HSE06": "-0.54 -0.54 0.65"}, {"nucleus": "⁷⁵As", "count": 3, "place_Å": "-5.54 0.16 -5.54", "from_the_nearest_atom_with_the_most_spin_Å": 8.56, "neighbours": "4 Ga at 2.44 to 2.45 Å", "spin_on_each_atom": {"HSE06": 0.011, "DD-PBE0": 0.013, "r²SCAN": 0.013, "PBEsol": 0.014, "PBEsol on the mesh": 0.014}, "spin_in_its_sphere_in_HSE06": {"s": 0.001, "p": 0.006}, "isotropic_a_MHz": {"HSE06": 19.3, "DD-PBE0": 20.6, "r²SCAN": 22.7, "PBEsol": 24.3, "PBEsol on the mesh": 22.3}, "axial_b_MHz": {"HSE06": 3.93, "DD-PBE0": 4.3, "r²SCAN": 4.51, "PBEsol": 4.64, "PBEsol on the mesh": 4.77}, "principal_values_in_HSE06_MHz": [27.2, 15.6, 15.1], "axis_of_b_in_HSE06": "0.62 -0.48 0.62", "quadrupole_coupling_eQVzz/h_MHz": {"PBEsol": -6.38, "PBEsol on the mesh": -4.34}, "η_in_HSE06": 0.08}, {"nucleus": "⁷⁵As", "count": 3, "place_Å": "3.06 0.19 3.06", "from_the_nearest_atom_with_the_most_spin_Å": 3.63, "neighbours": "4 Ga at 2.42 to 2.46 Å", "spin_on_each_atom": {"HSE06": 0.009, "DD-PBE0": 0.009, "r²SCAN": 0.007, "PBEsol": 0.01, "PBEsol on the mesh": 0.01}, "spin_in_its_sphere_in_HSE06": {"s": 0.001, "p": 0.002, "d": 0.001}, "isotropic_a_MHz": {"HSE06": 17.1, "DD-PBE0": 17.1, "r²SCAN": 18.9, "PBEsol": 17.2, "PBEsol on the mesh": 14.1}, "axial_b_MHz": {"HSE06": 1.8, "DD-PBE0": 1.86, "r²SCAN": 1.6, "PBEsol": 1.85, "PBEsol on the mesh": 2.0}, "principal_values_in_HSE06_MHz": [20.7, 15.7, 15.0], "axis_of_b_in_HSE06": "0.70 0.17 0.70", "quadrupole_coupling_eQVzz/h_MHz": {"HSE06": 13.9, "DD-PBE0": 12.7, "r²SCAN": 13.4, "PBEsol": 11.5, "PBEsol on the mesh": 13.6}, "η_in_HSE06": 0.87}], "agreement_between_methods": {"about": "Each is against HSE06. The overlap is 1 − Σ|s − s′|/Σ(|s| + |s′|) over all atoms, and is 1 where their spins are the same. The counts and the mean are over the shells above that have a principal value of 5 MHz or more in HSE06, and the mean is of the changes' sizes, in the principal value whose axis lies nearest to that of HSE06's largest.", "DD-PBE0": {"overlap_of_the_atoms'_spins": 0.96, "shells_with_the_same_sign_of_a": "8 of 8", "same_strongest_shell": true, "mean_change_in_the_largest_principal_value_percent": 7}, "r²SCAN": {"overlap_of_the_atoms'_spins": 0.97, "shells_with_the_same_sign_of_a": "8 of 8", "same_strongest_shell": true, "mean_change_in_the_largest_principal_value_percent": 9}, "PBEsol": {"overlap_of_the_atoms'_spins": 0.91, "shells_with_the_same_sign_of_a": "8 of 8", "same_strongest_shell": true, "mean_change_in_the_largest_principal_value_percent": 14}}, "host_crystal": {"space_group": "F-43m", "primitive_cell_Å": ["2.8340 -2.8341 0.0000", "-2.8340 0.0000 -2.8340", "2.8340 2.8341 0.0000"], "supercell_matrix": [[3, 6, 3], [3, 0, 3], [3, 0, -3]], "nearest_image_Å": 17}, "run_times": ["a rough start in PBEsol or PBEsol+U, an HSE06 relaxation, and the couplings in HSE06 and then in the three other methods, and in PBEsol on a mesh, in VASP (217 atoms): 9,016 s on 32 vCPUs (Intel Xeon)."]}